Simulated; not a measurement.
{"material": "amorphous SiO₂/largely crystalline HfO₂ with an oxide layer of 75% In and 25% La", "family": "dipole layers between amorphous silica and largely crystalline hafnia", "design": {"dopant": "La", "codopant": "In", "share": 75}, "added_cations_1e14_per_cm2": {"In": 5.44, "La": 1.81}, "method": "Learned potentials made this structure. NEP89 quenched the two films, and PET-MAD relaxed them, and then, with every mass set to 25 u, melted the middle of the stack at 5000 K, held it at 3200 K for 4.5 ps, cooled it to 1400 K in 9 ps and then to 100 K, and relaxed it. r²SCAN at 500 eV (PAW, Γ point, dipole correction) then relaxed it for up to 12 steps, towards 0.12 eV/Å. Atoms tagged 0 stayed where the potentials put them, and those tagged 2 moved as one body. The undoped stacks' and crystalline oxides' values were calculated beforehand in the DFT code, with the same PAW files. A threshold shift is the vacuum step of a blank, which is the same stack with a layer of HfO₂, less this stack's.", "check_against_measurements": "This method missed its check: for six elements, differences between mean shifts were 0.32 V off, where 0.25 was allowed and predicting no change gives 0.44. That supports a large change's direction, and not its size. The other quantities are unchecked. No measured shift was compared for In.", "limits": "There is no silicon channel, gate metal or fixed charge, and the layer was put at the interface by hand. The potentials have no explicit long-range electrostatics. PET-MAD's energies favour large dipoles more than r²SCAN's do, so it probably exaggerates differences between layers. The slab's free faces can set its gap. The melt's height is fixed by an assumed volume for each oxide, which the added thickness mostly repeats.", "note": "This is one small glass. Its step scatters from glass to glass by 0.6 to 1.2 V, depending on the layer, so only the mean of many is a prediction. A state's shares are as the DFT code divides it among the atoms, and another division would give other shares.", "zero_of_the_shifts": "The blank only adds HfO₂ to HfO₂, which should shift nothing, yet its vacuum step lies 0.26 ± 0.05 V from that of the stack with no layer, for an unknown cause. So the zero of these shifts is unsure by about that much, and those from the blank were mostly more negative than the measured ones. This layer's mean shift is negative from the blank and positive from the stack with no layer, so the calculation doesn't show which way it moves a threshold.", "threshold_shift_of_all_cells_V": {"mean": -0.252, "standard_error": 0.069, "cells": 127, "mean_from_the_stack_with_no_layer": 0.016}, "r2SCAN": {"vacuum_step_hafnia_less_silica_eV": -1.855, "slab_gap_eV": 3.272, "highest_filled_state_shares": {"Si": 0.0, "O": 0.95, "Hf": 0.05, "In": 0.0, "La": 0.0}, "lowest_empty_state_shares": {"Si": 0.02, "O": 0.54, "Hf": 0.05, "In": 0.36, "La": 0.02}, "threshold_shift_V": -0.287, "largest_force_left_eV_per_angstrom": 0.099, "dopants": {"In": {"effective_coordination_number": 4.8, "oxygen_bond_angstrom": 2.134, "share_of_its_oxygens_on_Si": 0.43, "share_of_its_oxygens_on_Hf": 0.57}, "La": {"effective_coordination_number": 5.65, "oxygen_bond_angstrom": 2.46, "share_of_its_oxygens_on_Si": 0.36, "share_of_its_oxygens_on_Hf": 0.55}}, "Si_O_Si_bridges": 41, "oxygens_on_one_Si": 14, "O_O_bonds": 0}, "structure_from_the_learned_potentials": {"cell_angstrom": [10.5, 10.5, 29.0], "elements": "Si Si O O O Si O Si Si O O Si O O Si O O O O O O Si O O Si Si Si Si O O O Si O O O O Si O Si O O O O O Si O O O Si O O Si O Si O O Si O O O Si O Si O O O O O Si O Si O Hf O Hf O O O O O O O O O Hf Hf Hf Hf O O O O O O O Hf Hf Hf O O O O O Hf Hf O O O O Hf O Hf O O O Hf O Hf Hf O Hf O O Hf O O O O Hf Hf Hf O Hf O O O O O Hf O Hf O O O In O O O O O O O O In La O O In In O In La O In", "tags": "11010011101110000100101101000010011000100000001101111100010111110011101111111111112121212122211211222122222122221212212212121221212111212111122211111111111111111111", "positions_angstrom": [[0.418, 8.135, 16.311], [5.727, 7.53, 9.492], [6.332, 1.3, 5.121], [5.831, 0.493, 12.924], [5.314, 8.679, 8.329], [4.929, 1.329, 5.975], [5.84, 4.496, 16.553], [8.576, 4.368, 10.42], [2.721, 8.489, 12.709], [9.841, 3.925, 6.848], [7.72, 5.599, 11.081], [7.407, 0.206, 12.723], [1.777, 0.838, 9.881], [1.359, 10.039, 5.368], [8.41, 9.022, 7.315], [3.289, 8.158, 5.548], [5.456, 6.79, 6.344], [10.132, 4.822, 10.494], [3.045, 9.826, 7.561], [9.927, 9.384, 6.886], [4.51, 6.503, 9.891], [8.284, 3.799, 7.31], [0.16, 1.995, 11.511], [7.541, 9.327, 13.633], [10.483, 0.13, 6.013], [10.486, 8.097, 11.772], [7.74, 1.018, 5.896], [6.879, 6.454, 7.039], [4.402, 2.863, 6.055], [0.426, 1.409, 6.883], [9.596, 0.87, 9.419], [3.821, 6.833, 6.327], [3.861, 0.31, 5.285], [8.496, 1.275, 13.275], [10.158, 2.963, 13.897], [8.003, 7.577, 6.71], [0.567, 2.962, 7.274], [3.082, 6.84, 7.806], [0.413, 1.69, 9.926], [7.867, 2.301, 6.882], [8.279, 9.181, 8.907], [9.19, 0.723, 5.142], [6.716, 6.516, 8.658], [3.444, 5.372, 5.701], [4.472, 10.071, 8.334], [1.948, 3.514, 6.7], [3.388, 1.795, 11.745], [4.286, 0.127, 9.825], [2.856, 9.693, 5.931], [0.684, 7.155, 10.67], [8.424, 3.174, 11.532], [3.423, 5.776, 8.967], [6.217, 8.192, 10.863], [9.474, 2.41, 12.55], [8.104, 3.951, 8.902], [0.556, 2.949, 8.893], [3.469, 4.04, 6.65], [0.923, 8.343, 17.932], [7.447, 10.14, 6.677], [9.172, 7.418, 12.415], [8.027, 6.276, 12.533], [2.826, 9.667, 11.638], [1.006, 5.576, 10.866], [1.796, 7.799, 15.542], [3.98, 4.497, 8.156], [5.157, 0.792, 7.509], [2.196, 5.233, 9.847], [7.712, 0.022, 11.142], [3.072, 0.543, 10.808], [7.414, 4.981, 6.614], [8.874, 10.095, 10.104], [10.041, 9.434, 11.023], [6.304, 4.133, 18.487], [2.279, 5.734, 19.748], [7.537, 8.038, 19.367], [1.498, 5.261, 12.384], [2.857, 3.668, 14.175], [8.667, 5.202, 13.572], [4.078, 6.019, 15.118], [0.555, 2.745, 18.012], [7.489, 2.478, 18.072], [7.261, 9.966, 19.35], [2.336, 9.655, 23.87], [5.849, 2.551, 20.063], [2.333, 2.971, 22.345], [7.806, 9.056, 15.724], [5.833, 8.22, 22.35], [1.846, 4.223, 18.465], [4.084, 6.816, 21.864], [5.723, 7.893, 20.207], [9.335, 9.651, 23.875], [7.583, 9.338, 22.058], [2.333, 1.595, 23.817], [9.398, 7.949, 20.163], [4.555, 0.24, 18.564], [4.086, 0.305, 23.442], [3.921, 3.949, 15.906], [7.762, 1.333, 19.692], [2.334, 6.845, 23.82], [0.584, 9.338, 22.054], [0.587, 6.817, 21.863], [7.891, 7.83, 17.386], [0.584, 4.088, 22.052], [5.834, 2.972, 22.345], [7.585, 0.304, 23.443], [2.331, 4.403, 23.871], [7.582, 6.818, 21.864], [9.516, 0.675, 18.7], [4.083, 1.567, 21.861], [7.584, 5.555, 23.443], [0.586, 1.566, 21.859], [9.334, 2.97, 22.344], [9.29, 2.653, 20.314], [5.835, 4.399, 23.874], [7.503, 5.65, 18.872], [4.083, 5.555, 23.445], [7.585, 1.566, 21.86], [4.086, 6.749, 19.766], [0.585, 5.554, 23.442], [9.334, 6.842, 23.817], [0.698, 7.097, 19.679], [4.084, 4.089, 22.056], [2.229, 2.942, 20.169], [9.334, 8.22, 22.349], [0.114, 5.526, 18.589], [4.087, 9.341, 22.053], [9.334, 1.59, 23.813], [5.706, 8.786, 15.79], [2.335, 8.221, 22.347], [2.83, 9.447, 18.414], [0.585, 0.305, 23.441], [9.88, 9.343, 15.903], [3.933, 1.843, 19.593], [8.647, 4.192, 16.094], [5.833, 9.649, 23.879], [2.416, 8.225, 20.167], [9.335, 4.401, 23.872], [3.202, 9.835, 16.529], [3.8, 7.896, 15.816], [6.671, 6.69, 13.375], [0.44, 1.626, 19.677], [5.835, 1.589, 23.812], [7.585, 4.089, 22.055], [5.831, 6.84, 23.82], [3.647, 5.299, 13.105], [3.772, 8.915, 13.922], [2.162, 0.503, 19.472], [3.861, 7.655, 17.925], [4.874, 5.05, 19.436], [4.574, 1.972, 15.488], [1.115, 8.297, 12.95], [3.749, 3.087, 17.974], [3.569, 7.166, 12.249], [4.495, 2.067, 13.389], [9.205, 1.878, 16.546], [5.365, 4.015, 13.656], [10.063, 6.767, 15.986], [5.6, 8.44, 12.796], [5.175, 0.289, 16.5], [7.358, 0.363, 16.24], [7.007, 4.712, 14.752], [0.525, 4.931, 14.547], [2.144, 4.681, 16.576], [8.921, 5.792, 17.395]]}, "structure_after_r2SCAN": {"cell_angstrom": [10.5, 10.5, 29.0], "elements": "Si Si O O O Si O Si Si O O Si O O Si O O O O O O Si O O Si Si Si Si O O O Si O O O O Si O Si O O O O O Si O O O Si O O Si O Si O O Si O O O Si O Si O O O O O Si O Si O Hf O Hf O O O O O O O O O Hf Hf Hf Hf O O O O O O O Hf Hf Hf O O O O O Hf Hf O O O O Hf O Hf O O O Hf O Hf Hf O Hf O O Hf O O O O Hf Hf Hf O Hf O O O O O Hf O Hf O O O In O O O O O O O O In La O O In In O In La O In", "tags": "11010011101110000100101101000010011000100000001101111100010111110011101111111111112121212122211211222122222122221212212212121221212111212111122211111111111111111111", "positions_angstrom": [[0.068, 8.217, 16.049], [5.715, 7.516, 9.476], [6.332, 1.3, 5.121], [5.673, 0.689, 12.829], [5.314, 8.679, 8.329], [4.929, 1.329, 5.975], [5.46, 4.596, 16.354], [8.5, 4.383, 10.412], [2.565, 8.536, 12.551], [9.841, 3.925, 6.848], [7.61, 5.609, 11.026], [7.202, 0.293, 12.583], [1.659, 0.794, 9.758], [1.359, 10.039, 5.368], [8.41, 9.022, 7.315], [3.289, 8.158, 5.548], [5.456, 6.79, 6.344], [10.051, 4.843, 10.451], [3.045, 9.826, 7.561], [9.927, 9.384, 6.886], [4.509, 6.474, 9.886], [8.284, 3.799, 7.31], [0.087, 1.977, 11.496], [7.276, 9.366, 13.426], [10.483, 0.13, 6.013], [10.33, 8.139, 11.678], [7.74, 1.018, 5.896], [6.879, 6.454, 7.039], [4.402, 2.863, 6.055], [0.426, 1.409, 6.883], [9.49, 0.938, 9.383], [3.821, 6.833, 6.327], [3.861, 0.31, 5.285], [8.387, 1.236, 13.195], [9.989, 2.96, 13.9], [8.003, 7.577, 6.71], [0.567, 2.962, 7.274], [3.082, 6.84, 7.806], [0.338, 1.693, 9.899], [7.867, 2.301, 6.882], [8.279, 9.181, 8.907], [9.19, 0.723, 5.142], [6.716, 6.516, 8.658], [3.444, 5.372, 5.701], [4.472, 10.071, 8.334], [1.948, 3.514, 6.7], [3.182, 1.825, 11.623], [4.246, 0.162, 9.803], [2.856, 9.693, 5.931], [0.498, 7.225, 10.525], [8.359, 3.182, 11.508], [3.41, 5.775, 8.957], [6.201, 8.173, 10.849], [9.381, 2.386, 12.52], [8.104, 3.951, 8.902], [0.556, 2.949, 8.893], [3.469, 4.04, 6.65], [0.51, 8.46, 17.666], [7.447, 10.14, 6.677], [9.073, 7.406, 12.377], [7.899, 6.294, 12.471], [2.665, 9.67, 11.457], [0.892, 5.663, 10.754], [1.472, 7.837, 15.349], [3.98, 4.497, 8.156], [5.157, 0.792, 7.509], [2.132, 5.3, 9.802], [7.514, 0.146, 11.0], [2.956, 0.56, 10.689], [7.414, 4.981, 6.614], [8.747, 10.182, 10.071], [9.851, 9.525, 11.064], [5.938, 4.245, 18.28], [1.796, 5.878, 19.513], [7.07, 8.112, 19.133], [1.364, 5.399, 12.286], [2.65, 3.707, 14.028], [8.479, 5.173, 13.48], [3.772, 6.083, 14.917], [0.069, 2.897, 17.741], [6.963, 2.503, 17.783], [6.79, 10.041, 19.022], [1.824, 9.806, 23.581], [5.361, 2.714, 19.801], [1.822, 3.121, 22.056], [7.498, 9.1, 15.501], [5.321, 8.37, 22.061], [1.367, 4.361, 18.23], [3.572, 6.967, 21.575], [5.233, 8.002, 19.937], [8.823, 9.802, 23.586], [7.071, 9.489, 21.768], [1.821, 1.745, 23.528], [8.93, 8.111, 19.896], [4.122, 0.35, 18.367], [3.574, 0.456, 23.153], [3.546, 4.02, 15.794], [7.286, 1.41, 19.395], [1.822, 6.996, 23.531], [0.072, 9.489, 21.765], [0.075, 6.968, 21.574], [7.525, 7.891, 17.167], [0.072, 4.239, 21.763], [5.322, 3.122, 22.056], [7.073, 0.455, 23.154], [1.82, 4.554, 23.582], [7.07, 6.969, 21.575], [9.064, 0.766, 18.447], [3.571, 1.718, 21.572], [7.072, 5.705, 23.154], [0.074, 1.717, 21.57], [8.822, 3.121, 22.055], [8.784, 2.779, 20.016], [5.323, 4.55, 23.585], [7.099, 5.766, 18.685], [3.572, 5.705, 23.156], [7.073, 1.717, 21.571], [3.614, 6.839, 19.495], [0.073, 5.705, 23.153], [8.823, 6.992, 23.528], [0.229, 7.253, 19.411], [3.572, 4.24, 21.767], [1.732, 3.082, 19.907], [8.822, 8.371, 22.06], [-0.343, 5.66, 18.352], [3.575, 9.492, 21.764], [8.822, 1.741, 23.524], [5.403, 8.819, 15.616], [1.823, 8.372, 22.058], [2.407, 9.583, 18.149], [0.073, 0.456, 23.152], [9.557, 9.438, 15.629], [3.445, 1.957, 19.336], [8.195, 4.249, 15.948], [5.322, 9.799, 23.59], [1.944, 8.373, 19.894], [8.823, 4.552, 23.583], [2.867, 9.933, 16.279], [3.482, 7.96, 15.627], [6.558, 6.73, 13.352], [-0.048, 1.759, 19.4], [5.323, 1.74, 23.523], [7.073, 4.24, 21.766], [5.319, 6.991, 23.53], [3.476, 5.327, 12.907], [3.558, 9.009, 13.774], [1.682, 0.644, 19.164], [3.444, 7.781, 17.698], [4.366, 5.158, 19.008], [4.357, 2.092, 15.352], [0.98, 8.32, 12.819], [3.202, 3.134, 17.714], [3.466, 7.237, 12.118], [4.27, 2.17, 13.258], [8.826, 1.972, 16.233], [5.205, 4.095, 13.231], [9.688, 6.862, 15.739], [5.408, 8.418, 12.709], [4.874, 0.35, 16.317], [7.041, 0.402, 15.99], [6.664, 4.774, 14.547], [0.29, 5.06, 14.388], [1.762, 4.86, 16.368], [8.495, 5.909, 17.147]]}, "run_times": ["melt and quench of 2 cells with the learned potential PET-MAD, 64 runs (164 atoms): 2,007 to 5,425 s each on 4 vCPUs (AMD EPYC, Intel Xeon).", "r²SCAN relaxation, 127 runs (164 atoms): 134 to 1,088 s each on 16 vCPUs (AMD EPYC, Intel Xeon).", "HSE06 single point, 4 runs (164 atoms): 428 to 749 s each on 16 vCPUs (AMD EPYC)."]}